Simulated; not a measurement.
{"formula": "TlNdP2S7", "space_group": "P2_1/c", "property": "orbital make-up of the electronic states", "method": {"name": "r²SCAN+rVV10, with Löwdin's projections of the states", "program": "our DFT code", "known_error": "In our tests on 61 crystals, our DFT code and VASP agreed within 0.05 eV on a centre and 1 point on a share nine times in ten, but another choice of orbitals often changes a share by 10 to 60% of itself, and typically moves a centre by 0.1 eV, or by 0.3 for an early metal's d and 0.7 for a metal's p."}, "notes": ["Our DFT code projects the states on free atoms' orbitals, made orthogonal by Löwdin's method, and our own script averages over energy, so counts and shares are approximate.", "A shell's centre is the mean energy of the middle 80% of its filled states, over all its element's atoms, and its marks are the means around their 10% and 90% points. Its count includes its share of the bonds, so a formally empty shell has one too.", "Energies are from the valence-band top, and states are counted down to −17 eV. A shell may have gaps between its marks, so its centre is a mean and needn't be a level. Weight in a distant band can pull a mark far out, and the centre too.", "The shares of the highest filled and the lowest empty state are means over any states that are degenerate with them. Those within 0.3 eV can differ, since a flatter band nearby can outweigh that state.", "The rest of the states lies in shells that aren't named, such as most elements' outer s, or in no orbital, as between the atoms. Most metals' empty p shells aren't projected on, so their neighbours' counts and shares take in part of that weight.", "The d shell of Nd is wide enough to take in part of the neighbours' states, so its weight in the filled states can be too high.", "These states are calculated without spin–orbit coupling, which would split Tl 6p.", "The remaining notes are on the crystal's structure and ground state.", "Nd is calculated as trivalent, with its 4f electrons held in the core, so their moment and levels are left out. Its PAW file is pslibrary's, regenerated with an added f projector that was set by agreement with VASP.", "The gap in r²SCAN+rVV10 is usually too narrow, but the 4f levels that are left out, above all Pr's and Tb's, can really lie inside a wide gap, and make the real one narrower still.", "The ground state's values with spin–orbit coupling are our DFT code's without it, plus the changes that VASP finds in r²SCAN, since our DFT code can't add it with our PAW files that hold 4f electrons in the core."], "structure": {"cell": {"a": 9.633, "b": 12.268, "c": 9.019, "beta": 90.37}, "sites": [["Tl", "4e", 0.1056, 0.1898, 0.1262], ["Nd", "4e", 0.3551, 0.643, 0.6075], ["P", "4e", 0.2213, 0.5991, 0.9768], ["P", "4e", 0.3124, 0.0384, 0.8003], ["S", "4e", 0.1228, 0.7048, 0.1115], ["S", "4e", 0.1249, 0.5544, 0.789], ["S", "4e", 0.1597, 0.523, 0.4278], ["S", "4e", 0.2476, 0.0569, 0.5764], ["S", "4e", 0.3503, 0.1959, 0.8547], ["S", "4e", 0.4093, 0.6652, 0.9285], ["S", "4e", 0.4819, 0.5596, 0.3181]], "relaxed_in": "r²SCAN+rVV10", "starting_structure": "a calculated one from the Materials Project"}, "values": {"filled_shells": {"Tl 6s": {"electrons_per_atom": 2.0, "centre_eV": -3.66, "lower_mark_eV": -5.5, "upper_mark_eV": -0.6}, "Tl 6p": {"electrons_per_atom": 0.8, "centre_eV": null, "lower_mark_eV": null, "upper_mark_eV": -0.9}, "Nd 5d": {"electrons_per_atom": 1.8, "centre_eV": null, "lower_mark_eV": null, "upper_mark_eV": -0.8}, "P 3p": {"electrons_per_atom": 2.8, "centre_eV": null, "lower_mark_eV": null, "upper_mark_eV": -3.8}, "S 3p": {"electrons_per_atom": 4.5, "centre_eV": -2.3, "lower_mark_eV": -5.9, "upper_mark_eV": -0.5}}, "shares_within_0.3_eV_of_the_valence_band_top_percent": {"S 3p": 89, "Tl 6s": 5, "Nd 5d": 2, "Tl 6p": 1, "P 3p": 1, "the rest": 3}, "shares_within_0.3_eV_of_the_conduction_band_bottom_percent": {"S 3p": 36, "Nd 5d": 18, "Tl 6p": 9, "P 3p": 6, "the rest": 32}, "shares_of_the_highest_filled_state_percent": {"S 3p": 88, "Tl 6s": 9, "Nd 5d": 1, "the rest": 2}, "shares_of_the_lowest_empty_state_percent": {"S 3p": 33, "Nd 5d": 16, "Tl 6p": 12, "P 3p": 9, "the rest": 30}}, "ground_state": {"method": "r²SCAN+rVV10", "program": "our DFT code", "energy_above_hull_meV_per_atom": 0, "magnetic_order_without_4f_moments": "none"}, "notes_on_the_results": {"notes": ["Part of Tl 6p lies far down, among the s bands, which pull its lower mark down to −13.4 eV, and can pull its centre too, which comes out at −4.14 eV, so neither is given as a value.", "Part of Nd 5d lies far down, among the s bands, which pull its lower mark down to −11.0 eV, and can pull its centre too, which comes out at −2.99 eV, so neither is given as a value.", "Part of P 3p lies far down, among the s bands, which pull its lower mark down to −12.9 eV, and can pull its centre too, which comes out at −7.54 eV, so neither is given as a value."]}, "run_times": {"this_property": ["Our DFT code, r²SCAN+rVV10 single point with density of states (44 atoms, 3×3×3 k-mesh, 180-point k-mesh for the density of states): 2.5 min on 16 vCPUs (AMD EPYC)."]}}